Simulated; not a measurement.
{"formula": "LaCuTa2O7Cl", "space_group": "P4/mmm", "property": "effective masses", "method": {"name": "r²SCAN without spin–orbit coupling or phonons, as the bare bands' conductivity masses, averaged over each edge's carriers at 300 K", "program": "The DFT code and BoltzTraP2 26.3.1", "known_error": "We have no test on magnets or on bands as narrow as its electrons', whose masses depend strongly on the functional, and whose real carriers often hop as small polarons."}, "notes": ["A carrier's mass is the harmonic mean over directions.", "The distance to the next band is the least at one k-point, among the states within 0.1 eV of the edge.", "The masses are averaged over magnetic domains.", "The moments are held in their order, which a real crystal may have lost at 300 K. Another order, even of nearly the same energy, can halve or double a heavy mass.", "Values are capped at 50 mₑ. A heavier mass is only rough, and the interpolation's noise can make it far too light.", "The remaining notes are on the crystal's structure and ground state.", "r²SCAN can choose the wrong magnetic order, or give one to a crystal that really has none."], "caution": "Some of these results are doubtful; see the notes after them.", "values": {"electron_mass_mₑ": 3.3, "electron_masses_by_direction_mₑ": {"in the ab plane": 3.0, "along c": 4.1}, "electron_density_of_states_mass_mₑ": 4.8, "effective_density_of_conduction_states_at_300_K_per_cm3": 2.6e+20, "distance_to_the_next_conduction_band_of_its_spin_eV": 0.76, "hole_mass_mₑ": 1.2, "hole_masses_by_direction_mₑ": {"in the ab plane": 0.82, "along c": "over 50"}, "hole_density_of_states_mass_mₑ": 3.2, "effective_density_of_valence_states_at_300_K_per_cm3": 1.4e+20, "distance_to_the_next_valence_band_of_its_spin_eV": 0.69}, "structure": {"cell": {"a": 3.868, "c": 11.745}, "sites": [["La", "1a", 0, 0, 0], ["Cu", "1d", 0.5, 0.5, 0.5], ["Ta", "2h", 0.5, 0.5, 0.1929], ["O", "1c", 0.5, 0.5, 0], ["O", "2h", 0.5, 0.5, 0.3446], ["O", "4i", 0, 0.5, 0.1558], ["Cl", "1b", 0, 0, 0.5]], "relaxed_in": "r²SCAN", "starting_structure": "a calculated one from the Materials Project"}, "ground_state": {"method": "r²SCAN", "program": "dft", "energy_above_hull_meV_per_atom": 56, "magnetic_order": "antiferromagnetic"}, "notes_on_the_results": {"notes": ["Holes: 0.82 mₑ in the ab plane and over 9300 along c, with a harmonic mean of 1.22. Their density-of-states mass, with all bands and valleys, is 3.15 mₑ. At the edge's own wavevector, the next band of its spin lies 0.81 eV lower. Among the states within 0.1 eV of the edge, that vertical distance falls to about 0.69 eV.", "HSE06 puts a band edge in another valley, so the masses may differ from these.", "The gap of these bands, 0.87 eV, is well under HSE06's, 2.80, but HSE06 can overstate the gaps of such compounds, so either may be the nearer.", "The magnetic cell is twice as large as the crystal's primitive cell. That folds the bands, so the next band can be the same one, brought from another wavevector.", "The remaining notes are on the crystal's structure and ground state.", "Without a U, the gap in r²SCAN of a compound with moments on an open d shell can be several times too narrow."]}, "run_times": {"this_property": ["r²SCAN single point with band energies, 6 runs (24 atoms, 400 k-points, spin-polarised): from 79 s (bands at 2 k-points) to 3.3 min (bands at 320 k-points) on 16 vCPUs, summing to 15 min.", "BoltzTraP2, band interpolation and Boltzmann transport (24 atoms, 4 bands, 464 irreducible k-points): 3 s on 4 vCPUs (AMD EPYC).", "Together these used 3.9 vCPU-hours."]}}